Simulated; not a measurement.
{"formula": "Nd(S2O7)(HSO4)", "space_group": "P2_1/c", "property": "orbital make-up of the electronic states", "method": {"name": "r²SCAN, with Löwdin's projections of the states", "program": "our DFT code", "known_error": "In our tests on 61 crystals, our DFT code and VASP agreed within 0.05 eV on a centre and 1 point on a share nine times in ten, but another choice of orbitals often changes a share by 10 to 60% of itself, and typically moves a centre by 0.1 eV, or by 0.3 for an early metal's d and 0.7 for a metal's p."}, "notes": ["Our DFT code projects the states on free atoms' orbitals, made orthogonal by Löwdin's method, and our own script averages over energy, so counts and shares are approximate.", "A shell's centre is the mean energy of the middle 80% of its filled states, over all its element's atoms, and its marks are the means around their 10% and 90% points. Its count includes its share of the bonds, so a formally empty shell has one too.", "What a shell has below the lowest energy that is counted, as in the 2s bands of N, O and F, is left out, so its count can be short.", "Energies are from the valence-band top, and states are counted down to −12 eV. A shell may have gaps between its marks, so its centre is a mean and needn't be a level. Weight in a distant band can pull a mark far out, and the centre too.", "The shares of the highest filled and the lowest empty state are means over any states that are degenerate with them. Those within 0.3 eV can differ, since a flatter band nearby can outweigh that state.", "The rest of the states lies in shells that aren't named, such as most elements' outer s, or in no orbital, as between the atoms. Most metals' empty p shells aren't projected on, so their neighbours' counts and shares take in part of that weight.", "The d shell of Nd is wide enough to take in part of the neighbours' states, so its weight in the filled states can be too high.", "The remaining notes are on the crystal's structure and ground state.", "Nd is calculated as trivalent, with its 4f electrons held in the core, so their moment and levels are left out. Its PAW file is pslibrary's, regenerated with an added f projector that was set by agreement with VASP.", "The gap in r²SCAN is usually too narrow, but the 4f levels that are left out, above all Pr's and Tb's, can really lie inside a wide gap, and make the real one narrower still."], "values": {"filled_shells": {"Nd 5d": {"electrons_per_atom": 1.1, "centre_eV": -4.59, "lower_mark_eV": -8.0, "upper_mark_eV": -1.1}, "H 1s": {"electrons_per_atom": 0.4, "centre_eV": -8.48, "lower_mark_eV": -9.9, "upper_mark_eV": -4.0}, "S 3p": {"electrons_per_atom": 1.3, "centre_eV": -6.26, "lower_mark_eV": -9.9, "upper_mark_eV": -3.3}, "O 2p": {"electrons_per_atom": 4.8, "centre_eV": -2.9, "lower_mark_eV": -7.0, "upper_mark_eV": -0.4}}, "shares_within_0.3_eV_of_the_valence_band_top_percent": {"O 2p": 99, "the rest": 1}, "shares_within_0.3_eV_of_the_conduction_band_bottom_percent": {"Nd 5d": 77, "O 2p": 8, "S 3p": 7, "the rest": 8}, "shares_of_the_highest_filled_state_percent": {"O 2p": 99, "the rest": 1}, "shares_of_the_lowest_empty_state_percent": {"Nd 5d": 72, "S 3p": 10, "O 2p": 7, "the rest": 11}}, "structure": {"cell": {"a": 8.575, "b": 10.596, "c": 11.906, "beta": 125.91}, "sites": [["Nd", "4e", 0.2427, 0.1719, 0.2248], ["H", "4e", 0.256, 0.5781, 0.3163], ["S", "4e", 0.1538, 0.0581, 0.8899], ["S", "4e", 0.2276, 0.688, 0.0816], ["S", "4e", 0.3541, 0.0601, 0.5745], ["O", "4e", 0.0372, 0.5012, 0.6827], ["O", "4e", 0.0907, 0.7299, 0.4696], ["O", "4e", 0.1512, 0.1625, 0.8095], ["O", "4e", 0.1725, 0.6458, 0.1686], ["O", "4e", 0.2208, 0.5642, 0.9957], ["O", "4e", 0.2318, 0.0938, 0.0316], ["O", "4e", 0.2527, 0.1321, 0.6161], ["O", "4e", 0.2971, 0.5422, 0.4071], ["O", "4e", 0.3559, 0.1183, 0.4656], ["O", "4e", 0.4239, 0.735, 0.1564], ["O", "4e", 0.4603, 0.5149, 0.8093]], "relaxed_in": "r²SCAN", "starting_structure": "a calculated one from the Materials Project"}, "ground_state": {"method": "r²SCAN", "program": "our DFT code", "energy_above_hull_meV_per_atom": 0, "magnetic_order_without_4f_moments": "none"}, "run_times": {"this_property": ["Our DFT code, r²SCAN single point with density of states (64 atoms, 3×3×3 k-mesh, 252-point k-mesh for the density of states): 3.8 min on 16 vCPUs (AMD EPYC)."]}}